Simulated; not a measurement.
{"formula": "Fe2MnSi", "space_group": "R-3m", "property": "relaxed structure and ground state", "method": {"name": "HSEsol", "program": "dft", "in_general": "The crystal is relaxed with density functional theory in a plane-wave PAW code, using HSEsol, a hybrid of PBEsol with a quarter of exact exchange at short range, with spin. DFT starts from a learned potential's guess (PET-MAD or PET-OMat) where that lies near the starting structure, and from the starting structure too where the guess goes far. A few collinear magnetic orders are tried wherever a moment survives, and the relaxation keeps the starting symmetry unless such an order lowers it. All this is at 0 K, for perfectly ordered crystals, without zero-point energy, spin–orbit coupling, a Hubbard U or long-range dispersion forces. Here r²SCAN relaxes each crystal first and searches its magnetic orders. HSEsol then relaxes it again on a coarser k-mesh, and its energy is corrected to the usual mesh by the change that r²SCAN shows between the two. In HSE06, where we tested it, that leaves an error of about 2 meV per atom in an insulator, and up to 20 in a metal. Where both functionals give a crystal no moments and a gap of over 0.15 eV, and r²SCAN shows that the coarser mesh displaces its structure, that is corrected in the same way.", "caveats": ["In a magnetic alloy or element, HSEsol has several states of the d orbitals, and one of lower symmetry may lie below this one. In our tests in HSE06 one did in four of eight such metals, by 0.04 to 0.21 eV per atom.", "HSEsol keeps HSE06's screening length, which HSE06's authors chose partly by its agreement with 13 solids' measured band gaps."]}, "notes": ["In a magnetic alloy or element, HSEsol has several states of the d orbitals, and one of lower symmetry may lie below this one. In our tests in HSE06 one did in four of eight such metals, by 0.04 to 0.21 eV per atom.", "HSEsol began from r²SCAN's result, and ran on a coarser k-mesh. Its energy is corrected to the usual mesh by the change that r²SCAN shows between the two, which in a metal leaves it uncertain by 5 to 20 meV per atom."], "structure": {"cell": {"a": 4.041, "c": 10.366}, "sites": [["Fe", "6c", 0, 0, 0.2449], ["Mn", "3a", 0, 0, 0], ["Si", "3b", 0, 0, 0.5]], "relaxed_in": "HSEsol", "starting_structure": "a calculated one from the Materials Project", "before_relaxation": {"space_group": "Fm-3m", "cell": {"a": 5.547}, "sites": [["Fe", "8c", 0.25, 0.25, 0.25], ["Mn", "4a", 0, 0, 0], ["Si", "4b", 0.5, 0.5, 0.5]]}}, "values": {"volume_Å3_per_atom": 12.22, "density_g_per_cm3": 6.62, "formation_energy_eV_per_atom": -0.017, "band_gap_eV": 0.0, "magnetic_order": "antiferromagnetic", "net_spin_moment_μB_per_formula_unit": 0.0, "largest_atomic_spin_moment_μB": 3.61}, "notes_on_the_results": {"notes": ["Relaxed Fe₂MnSi: space group R-3m, 4 atoms in the primitive cell, 12.22 Å³ per atom, 6.62 g/cm³", "The crystal began in space group Fm-3m with 4 atoms in the primitive cell, and lost some of that symmetry.", "Neighbours: Fe has 4 Si (3 at 2.47 and 1 at 2.64 Å), 4 Mn (3 at 2.51 and 1 at 2.54 Å) and 6 Fe (3 at 2.84 and 3 at 2.97 Å). Mn has 8 Fe (6 at 2.51 and 2 at 2.54 Å) and 6 Si at 2.90 Å. Si has 8 Fe (6 at 2.47 and 2 at 2.64 Å) and 6 Mn at 2.90 Å.", "Formation energy: −0.017 eV per atom, from ferromagnetic bcc Fe (space group Im-3m), antiferromagnetic δ-Mn (space group Im-3m, not its usual form) and Si (space group Fd-3m).", "Magnetism: antiferromagnetic, with no net moment. Spins are parallel out to 2.51 Å, and opposed in all of the Fe–Mn pairs at 2.54 Å and in all of the Fe–Fe pairs at 2.84 Å. The spins form (001) layers 0.9 to 1.6 Å apart, three up and three down. The moments within atomic spheres, whose radii are about 0.4 of each atom's shortest bond and so grow with it, are Fe ±2.49, Mn ±3.61 μB. This order is the lowest that a search in r²SCAN found from 13 collinear starts. In r²SCAN itself, the best order with opposed spins lies 50 meV per Fe or Mn atom below parallel spins.", "r²SCAN had relaxed the crystal to 10.80 Å³ per atom.", "Band gap (HSEsol): none, so it is a metal."]}, "run_times": {"this_calculation": ["r²SCAN single point, 20 runs: from 3 s (4 atoms, 6×6×6 k-mesh, spin-polarised) to 19 s (8 atoms, 512 k-points, spin-polarised, light settings) on 4 vCPUs, summing to 2.1 min.", "r²SCAN relaxation, 6 runs (spin-polarised): from 7 s (4 atoms, 1,024 k-points, 4 steps) to 20 s (8 atoms, 392 k-points, 9 steps) on 4 vCPUs, summing to 87 s.", "r²SCAN single point, 3 runs (8 atoms, spin-polarised): from 81 s (2,916 k-points) to 5.0 min (972 k-points) on 4 vCPUs, summing to 7.9 min.", "r²SCAN single point (8 atoms, 2,916 k-points, spin-polarised): 28 s on one H100 GPU.", "HSEsol single point, 6 runs (spin-polarised): from 31 s (4 atoms, 8×8×8 k-mesh) to 2.5 min (8 atoms, 256 k-points) on 16 vCPUs (AMD EPYC), summing to 6.1 min.", "HSEsol relaxation, 3 runs (spin-polarised): from 3.7 min (4 atoms, 8×8×8 k-mesh, 6 steps) to 12 min (8 atoms, 256 k-points, 9 steps) on 16 vCPUs, summing to 22 min.", "Together these used 8.3 vCPU-hours and 28 s of an H100."]}}